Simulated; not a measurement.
{"formula": "CuGaO2", "space_group": "R-3m", "property": "relaxed structure and ground state", "method": {"name": "HSEsol", "program": "dft", "in_general": "The crystal is relaxed with density functional theory in a plane-wave PAW code, using HSEsol, a hybrid of PBEsol with a quarter of exact exchange at short range, with spin. DFT starts from a learned potential's guess (PET-MAD or PET-OMat) where that lies near the starting structure, and from the starting structure too where the guess goes far. A few collinear magnetic orders are tried wherever a moment survives, and the relaxation keeps the starting symmetry unless such an order lowers it. All this is at 0 K, for perfectly ordered crystals, without zero-point energy, spin–orbit coupling, a Hubbard U or long-range dispersion forces. Here r²SCAN relaxes each crystal first and searches its magnetic orders. HSEsol then relaxes it again on a coarser k-mesh, and its energy is corrected to the usual mesh by the change that r²SCAN shows between the two. In HSE06, where we tested it, that leaves an error of about 2 meV per atom in an insulator, and up to 20 in a metal. Where both functionals give a crystal no moments and a gap of over 0.15 eV, and r²SCAN shows that the coarser mesh displaces its structure, that is corrected in the same way.", "caveats": ["HSEsol keeps HSE06's screening length, which HSE06's authors chose partly by its agreement with 13 solids' measured band gaps, and this crystal may have been among them."]}, "structure": {"cell": {"a": 2.95, "c": 16.987}, "sites": [["Cu", "3a", 0, 0, 0], ["Ga", "3b", 0, 0, 0.5], ["O", "6c", 0, 0, 0.108]], "relaxed_in": "HSEsol", "starting_structure": "a calculated one from the Materials Project", "before_relaxation": {"space_group": "R-3m", "cell": {"a": 2.971, "c": 17.187}, "sites": [["Cu", "3a", 0, 0, 0], ["Ga", "3b", 0, 0, 0.5], ["O", "6c", 0, 0, 0.1078]]}}, "values": {"volume_Å3_per_atom": 10.67, "density_g_per_cm3": 6.43, "formation_energy_eV_per_atom": -1.498, "band_gap_eV": 2.55, "least_direct_gap_eV": 3.94, "magnetic_order": "none"}, "notes_on_the_results": {"notes": ["Relaxed CuGaO₂: space group R-3m, 4 atoms in the primitive cell, 10.67 Å³ per atom, 6.43 g/cm³", "Neighbours: Cu has 2 O at 1.83 Å (180° apart). Ga has 6 O at 1.97 Å [GaO₆ octahedron, angles 83 to 97°]. O has 1 Cu at 1.83 Å and 3 Ga at 1.97 Å. The shortest Cu–Cu distance is 2.95 Å, Ga–Ga 2.95 Å and Cu–Ga 3.30 Å.", "Formation energy: −1.498 eV per atom, from fcc Cu (space group Fm-3m), α-Ga (space group Cmce) and O₂ molecules.", "Magnetism: no moments.", "r²SCAN had relaxed the crystal to 10.89 Å³ per atom.", "Band gap (HSEsol): 2.55 eV, indirect, from a point near k = (0.2, 0.4, 1) to Γ. The least direct gap is 3.94 eV, at Γ. On this structure r²SCAN's gap is 1.43 eV, and its least direct gap is 2.35 eV. Here k is in the reciprocal axes of the conventional cell."]}, "run_times": {"this_calculation": ["The learned potential PET-MAD, first guess at the structure, which DFT may not use (4 atoms): 10 s on 4 vCPUs (AMD EPYC).", "r²SCAN single point, 4 runs (4 atoms): from 2 s (196 k-points) to 5 s (1,600 k-points) on 4 vCPUs (AMD EPYC), summing to 15 s.", "r²SCAN relaxation (4 atoms, 256 k-points, 4 steps): 4 s on 4 vCPUs (AMD EPYC).", "HSEsol relaxation (4 atoms, 196 k-points, 5 steps): 29 s on 16 vCPUs (AMD EPYC).", "r²SCAN single point with band energies, 2 runs (4 atoms, 256 k-points): 2 s (bands at 25 k-points) and 3 s (bands at 155 k-points) on 4 vCPUs (AMD EPYC).", "HSEsol single point with band energies, 2 runs (4 atoms, 432 k-points): 14 s (bands at 1 k-point) and 17 s (bands at 2 k-points) on 16 vCPUs (AMD EPYC).", "Together these used 18 vCPU-minutes."]}}